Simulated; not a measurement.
{"formula": "BaZn2Ga3", "space_group": "P6/mmm", "property": "Bader charges", "method": {"name": "r²SCAN, with Bader's analysis of the density", "program": "our DFT code", "known_error": "In our tests on over 100 crystals, our DFT code's and VASP's mean charges of an element differed by 0.01 e in the median, and by about 0.3 e at most, in perchlorates, where our DFT code's match a calculation with all the electrons."}, "notes": ["A Bader charge is not an oxidation state: in a salt it's usually smaller, and in an alloy it also counts how the atoms share the space.", "Our own script averages the atoms' charges, and gives any maximum of the density on a bond between two like atoms of a non-metal or metalloid to those atoms.", "Electrons between the atoms, as in an electride, count as an atom's unless the density has a maximum there."], "structure": {"cell": {"a": 5.859, "c": 4.164}, "sites": [["Ba", "1a", 0, 0, 0], ["Zn", "2c", "1/3", "2/3", 0], ["Ga", "3g", 0.5, 0, 0.5]], "relaxed_in": "r²SCAN", "starting_structure": "a calculated one from the Alexandria database"}, "values": {"mean_charges_e": {"Ba": 1.17, "Zn": -0.09, "Ga": -0.33}, "mean_basin_volumes_Å3": {"Ba": 26.2, "Zn": 17.0, "Ga": 21.2}}, "ground_state": {"method": "r²SCAN", "program": "our DFT code", "energy_above_hull_meV_per_atom": 124, "magnetic_order": "none"}, "run_times": {"this_property": ["Our DFT code, r²SCAN single point with Bader charges (6 atoms, 972 k-points): 24 s on 4 vCPUs (Intel Xeon)."]}}